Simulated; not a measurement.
{"material": "amorphous Hf₇₀Ta₁₆Si₁₄ oxide", "family": "amorphous high-κ oxides", "design": {"base": "Hf", "second": "Si", "second_percent": 14, "third": "Ta", "third_percent": 16, "fourth": null, "fourth_percent": 0, "nitrogen": 0}, "nominal_atomic_percent": {"Hf": 22.73, "O": 67.53, "Si": 4.55, "Ta": 5.19}, "method": "The learned potential PET-MAD-S 1.6 cooled 6 melts of about 100 atoms (starting temperature 4300 to 4400 K) at 94 to 97 K/ps, with its pressure corrected to DFT's, to 45% of their starting temperature, and then to 300 K in a few ps. r²SCAN+rVV10 then relaxed each glass's atoms and volume at 0 K. Springs kept the hot anions from pairing. So fast a quench leaves more disorder than a real glass has, and the composition may really crystallise or unmix. VASP then calculated the cells in r²SCAN+rVV10 at one k-point, without spin. A learned potential proposes how the ions follow a strain or a field, and directions in which it slides are pinned. That can leave one cell's modulus a fifth too high. The moduli are Voigt's averages, an upper bound. Neighbours are counted within 1.32 times the cation's usual distance to its three nearest anions, and their means are over the cations. The mean bond length averages each kind of bond's median. The formation energy is from the elements' crystals and molecules, with no correction. The electrons' responses are plain r²SCAN's. The spectrum is of independent electrons on a finer mesh, with the empty bands raised by HSE06's shift. Tauc's line is fitted where α is 30,000 to 200,000 per cm, and no gap is given where it ends well below the cells' lowest transitions. The index is at 633 nm, from ε∞ in a finite field, with that spectrum's dispersion.", "check_against_measurements": {"summary": "Against measurements on dense films and bulk glasses of oxides and oxynitrides, this method's mean error, and its root-mean-square error in a change, were: density 1% low and 5% (45 cases); Young's modulus 18% low and 21% (29 cases); index 1% high and 3% (34 cases); dielectric constant κ 3% low and 37% (76 cases); Tauc gap 13% low and 23% (31 cases, and 1 with no value). Over amorphous materials of all sorts, they were 1% high and 2% for 50 bond lengths, and 1% high and 13% for 53 coordination numbers. No formation energy or thermal conductivity was compared.", "properties": {"density": {"bar": "met", "least_change_taken_as_resolved": "12%"}, "Young's modulus": {"bar": "missed, with an error in a change of 21% (23% among films), against a bar of 11% and 64% for predicting no change", "least_change_taken_as_resolved": "26%"}, "refractive index": {"bar": "missed, with an error in a change of 4.1% among films, against a bar of 3.5% and 19% for predicting no change", "least_change_taken_as_resolved": "7%"}, "dielectric constant κ": {"bar": "missed, with an error in a change of 37% (45% among films), against a bar of 15% and 90% for predicting no change", "least_change_taken_as_resolved": "57%"}, "Tauc gap": {"bar": "missed, with an error in a change of 23%, against a bar of 9% and 39% for predicting no change", "least_change_taken_as_resolved": "26%"}, "mean bond length": {"bar": "missed, with an error in a change of 2.7% among films, against a bar of 2% and 22% for predicting no change", "least_change_taken_as_resolved": "4%"}, "mean coordination number": {"bar": "missed, with an error in a change of 13% (15% among films), against a bar of 10% and 69% for predicting no change", "least_change_taken_as_resolved": "17%"}}}, "density_g_per_cm3": {"mean": 8.245, "standard_error": 0.119, "cells": 6}, "youngs_modulus_gpa": {"mean": 140.036, "standard_error": 3.944, "cells": 6}, "refractive_index": {"mean": 2.016, "standard_error": 0.019, "cells": 4}, "static_dielectric_constant": {"mean": 15.169, "standard_error": 0.701, "cells": 4}, "tauc_gap_ev": {"mean": 5.086, "standard_error": 0.112, "cells": 4}, "mean_coordination": {"mean": 6.088, "standard_error": 0.046, "cells": 6}, "mean_bond_length_angstrom": {"mean": 2.05, "standard_error": 0.005, "cells": 6}, "formation_energy_ev_per_atom": {"mean": -3.493, "standard_error": 0.006, "cells": 6}, "neighbours": {"Hf": {"O": {"number": 6.511, "median_distance_angstrom": 2.113}}, "O": {"Hf": {"number": 2.176, "median_distance_angstrom": 2.113}, "Si": {"number": 0.267, "median_distance_angstrom": 1.633}, "Ta": {"number": 0.48, "median_distance_angstrom": 1.998}}, "Si": {"O": {"number": 4.0, "median_distance_angstrom": 1.633}}, "Ta": {"O": {"number": 6.062, "median_distance_angstrom": 1.998}}}, "spectrum": {"note": "Near and below the gap it includes the defect states that so fast a quench leaves.", "photon_energy_ev": [4.1, 4.6, 5.1, 5.6, 6.1, 6.6, 7.1, 7.6, 8.1], "epsilon_2": [0.0, 0.0, 0.047, 0.3, 1.037, 2.007, 3.083, 3.944, 4.471]}, "notes_on_the_results": {"remarks": ["HSE06's highest filled and lowest empty levels at Γ, which may be a defect's, lie 4.88, 5.19, 4.84, 4.66 eV apart in the cells. It puts the six levels on each side of the gap 1.11 eV further apart, on average, than r²SCAN does.", "Tauc's line is fitted to the cells' mean r²SCAN spectrum of independent electrons, raised by that much, where α is 30,000 to 200,000 cm⁻¹. α first reaches 10,000 cm⁻¹ at 5.25 eV and 100,000 cm⁻¹ at 6.00 eV.", "The cells' own indices are 2.044, 1.965, 2.045, 2.009, and those cells' mean density is 8.172 g/cm³."]}, "run_times": ["melt and quench on the learned potential PET-MAD-S 1.6 (with VASP's single points, to correct its pressure), 6 runs (98 to 102 atoms): 5,696 to 6,839 s each on 4 vCPUs (AMD EPYC).", "r²SCAN+rVV10 relaxation in VASP, 6 runs (98 to 102 atoms): 456 to 976 s each on 16 vCPUs (AMD EPYC).", "r²SCAN response to a field in VASP, 4 runs (98 to 102 atoms): 1,357 to 2,882 s each on 16 vCPUs (AMD EPYC, Intel Xeon).", "r²SCAN+rVV10 force constants in VASP, 4 runs (98 to 102 atoms): 730 to 1,311 s each on 16 vCPUs (AMD EPYC).", "r²SCAN+rVV10 elastic constants in VASP, 6 runs (98 to 102 atoms): 791 to 1,374 s each on 16 vCPUs (AMD EPYC, Intel Xeon).", "HSE06 levels in VASP, 4 runs (98 to 102 atoms): 149 to 263 s each on 16 vCPUs (AMD EPYC, Intel Xeon).", "r²SCAN optical spectrum in VASP, 4 runs (98 to 102 atoms): 424 to 789 s each on 16 vCPUs (AMD EPYC, Intel Xeon)."]}